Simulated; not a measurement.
{"formula": "Sr3Co3N5", "space_group": "P-1", "property": "magnetic moments under pressure", "method": {"name": "r²SCAN, from cells of slightly less and more volume with the shape and atoms relaxed, at 0 K", "program": "dft", "known_error": "In our tests of r²SCAN on three strongly magnetic metals, the net moment's fall with pressure was within 12% of the measured one in two of them, but three times too small in YFe₂, and in 29 crystals whose d ln m/d ln V was 1 or more, another meta-GGA found no magnetic order in half, and typically differed by a factor of two in the rest."}, "notes": ["The remaining notes are on the crystal's structure and ground state.", "r²SCAN can give a metal moments that are too large, or that the real one lacks, and can choose the wrong order.", "r²SCAN puts the magnetic metals Cr, Fe and Co too low in energy beside many of their compounds, so this crystal's energy above the hull may be too high."], "caution": "The crystal's structure or ground state is in some doubt; see the notes after the results.", "values": {"log_moment_slope_with_log_volume": 0.75, "hydrostatic_bulk_modulus_GPa": 108}, "structure": {"cell": {"a": 5.66, "b": 7.176, "c": 8.559, "alpha": 108.55, "beta": 103.98, "gamma": 94.59}, "sites": [["Sr", "2i", 0.1697, 0.3638, 0.3728], ["Sr", "2i", 0.1541, 0.1782, 0.7046], ["Sr", "2i", 0.3126, 0.9135, 0.109], ["Co", "2i", 0.1901, 0.4584, 0.0706], ["Co", "2i", 0.41, 0.8207, 0.4732], ["Co", "2i", 0.3954, 0.6152, 0.7933], ["N", "2i", 0.1353, 0.5566, 0.8829], ["N", "2i", 0.3126, 0.2142, 0.0214], ["N", "2i", 0.2589, 0.0312, 0.4116], ["N", "2i", 0.2971, 0.7166, 0.618], ["N", "2i", 0.4303, 0.6163, 0.2775]], "relaxed_in": "r²SCAN", "starting_structure": "a calculated one from the Materials Project"}, "ground_state": {"method": "r²SCAN", "program": "dft", "energy_above_hull_meV_per_atom": 82, "magnetic_order": "antiferromagnetic"}, "notes_on_the_results": {"notes": ["With 2% less and more volume (steps of 0.02 in ln V), and the shape and atoms relaxed, in the same magnetic order, the pressure changes by +2.25 and −2.06 GPa, which is a bulk modulus of 108 GPa. Each 1% of volume changes a by 0.35%, b by 0.31% and c by 0.29%, and the angles too.", "The integral of the spin density's size, which is 0.75 μB per atom, changes by −1.55% when squeezed and by +1.47% when stretched, so d ln m/d ln V is 0.75.", "The remaining notes are on the crystal's structure and ground state.", "The crystal's relaxation moved far from the starting structure.", "Without a U, r²SCAN may turn an insulating nitride with moments into a metal: in our tests HSE06 opened a gap of over 0.3 eV in 12 of 40 such metals."]}, "run_times": {"this_property": ["r²SCAN relaxation in a fixed cell, 9 runs (44 atoms, 160 k-points, spin-polarised): from 3.4 min (4 steps) to 9.1 min (5 steps) on 16 vCPUs, summing to 57 min."]}}